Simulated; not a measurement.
{"formula": "RbTl2CrBr6", "space_group": "R-3", "property": "magnetic ordering temperature, exchange couplings and magnons", "method": {"name": "r²SCAN+U+rVV10 (U = 1 eV on Cr) fit to collinear orders' energies, with a classical Monte Carlo", "program": "The DFT code and UppASD 6.0.2", "known_error": "On oxides and fluorides with a U it was mostly too low, and came within a quarter of the measured ordering temperature for 7 of 9 in our first test but only 1 of 11 in a second, where it gave 0.1 to 2 times the measured one, and it was far too high for a ferromagnetic iodide."}, "notes": ["The couplings are from the energies of collinear orders, with the relaxed crystal held. 10 runs were made, in cells of up to 40 atoms. The k-meshes have 12 to 18 points.", "The Curie–Weiss temperature is much rougher than an ordering temperature, and can have the wrong sign where couplings compete.", "A coupling's neighbours are the number of such pairs that an atom of its first site has, on average.", "With the same couplings, quantum spins S would have mean-field and Curie–Weiss temperatures (S + 1)/S times as large as these classical ones.", "With a U the couplings and magnons may still be too strong. Classical spins order too low, which can hide that in the temperature.", "The values leave out spin–orbit coupling.", "The remaining notes are on the crystal's structure and ground state.", "In our tests on five chlorides and bromides, the gap in r²SCAN with a U was up to 1.5 eV too narrow.", "r²SCAN+U+rVV10 can choose the wrong magnetic order, or give one to a crystal that really has none."], "caution": "The crystal's structure or ground state is in some doubt; see the notes after the results.", "structure": {"cell": {"a": 8.28, "c": 16.943}, "sites": [["Rb", "3a", 0, 0, 0], ["Tl", "6c", 0, 0, 0.2626], ["Cr", "3b", 0, 0, 0.5], ["Br", "18f", 0.0343, 0.2643, 0.5855]], "relaxed_in": "r²SCAN+U+rVV10 (U = 1 eV on Cr)", "starting_structure": "a calculated one from the Alexandria database"}, "values": {"curie_temperature_K": 4.6, "mean_field_temperature_K": 6.1, "curie_weiss_temperature_K": 6.1, "model_keeps_the_order": true, "magnon_bandwidth_meV": 1.9, "spin_wave_stiffness_meV_Å2": 9.2, "exchange_stiffness_pJ_per_m": 0.03, "mean_spins_with_what_they_induce_μB": {"Cr": 3.0}, "chief_couplings": [{"pair": "Cr–Cr", "distance_Å": 7.4, "neighbours": 6, "J_meV": 0.24}, {"pair": "Cr–Cr", "distance_Å": 8.28, "neighbours": 6, "J_meV": 0.02}]}, "ground_state": {"method": "r²SCAN+U+rVV10", "program": "dft", "energy_above_hull_meV_per_atom": 54, "magnetic_order": "ferromagnetic"}, "notes_on_the_results": {"notes": ["They are fitted to E = −Σ J e·e over pairs of unit vectors, so a positive J favours parallel spins. There are 2 couplings, out to 8.3 Å, which take in those of longer bonds. The fit misses the energies by 0.01 meV per spin, where those energies span 1.4 meV per spin.", "All of one atom's couplings add up to: Cr +1.59 meV.", "In the model this order is stable against every small turn, so no spiral, canting or other order lies lower.", "The magnons are from linear spin-wave theory without anisotropy. Their stiffness is the geometric mean of three principal values that run from 7.2 to 15 meV Å².", "The remaining notes are on the crystal's structure and ground state.", "The crystal's relaxation moved far from the starting structure.", "The crystal's relaxation began in space group R3 with 10 atoms in the primitive cell, and ended within 0.03 Å of the higher symmetry of space group R-3.", "The spins lie 7.4 Å or more apart and hardly couple, so they would be paramagnetic at all but the lowest temperatures."]}, "run_times": {"this_property": ["r²SCAN+U+rVV10 single point, 10 runs (spin-polarised): from 13 s (20 atoms, 18 k-points) to 67 s (40 atoms, 12 k-points) on 16 vCPUs (Intel Xeon), summing to 5.0 min.", "UppASD, classical Heisenberg Monte Carlo temperature scan with the model's ground state and spin waves (1 spin and 6 couplings per cell, supercells of some thousands of spins): 19 s on 16 vCPUs (AMD EPYC).", "Together these used 85 vCPU-minutes."]}}